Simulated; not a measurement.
{"formula": "Ni12Pt2Si7", "space_group": "P-6", "property": "plasma frequency and Fermi velocity", "method": {"name": "r²SCAN", "program": "The DFT code and BoltzTraP2 26.3.1", "known_error": "In our tests on 28 metals, its plasma frequencies missed the measured ones by 13% in the median and were mostly too high, most of all in the magnets Fe and FeSn, at 1.7 and 2.6 times the measured."}, "notes": ["BoltzTraP2 interpolated the bands from 696 irreducible k-points. The sums over the Fermi surface are at 300 K, without spin–orbit coupling. The plasma frequency is Drude's, unscreened. All electrons are taken to have one mean free path λ, which isn't calculated. Correlations that make electrons heavier are left out."], "values": {"plasma_frequency_eV": 4.17, "rms_fermi_velocity_1e5_m_per_s": 4.46, "resistivity_times_mean_free_path_1e-16_ohm_m2": 13.4, "lowest_plasma_frequency_eV": 3.79, "highest_plasma_frequency_eV": 4.84, "resistivity_times_mean_free_path_along_best_axis_1e-16_ohm_m2": 8.62, "resistivity_times_mean_free_path_along_worst_axis_1e-16_ohm_m2": 18.5}, "structure": {"cell": {"a": 9.887, "c": 2.794}, "sites": [["Ni", "3j", 0.1154, 0.4079, 0], ["Ni", "3j", 0.4085, 0.2422, 0], ["Ni", "3k", 0.0495, 0.7884, 0.5], ["Ni", "3k", 0.5156, 0.1003, 0.5], ["Pt", "1a", 0, 0, 0], ["Pt", "1d", "1/3", "2/3", 0.5], ["Si", "1e", "2/3", "1/3", 0], ["Si", "3j", 0.0874, 0.6235, 0], ["Si", "3k", 0.2448, 0.043, 0.5]], "relaxed_in": "r²SCAN", "starting_structure": "a calculated one from the Alexandria database"}, "ground_state": {"method": "r²SCAN", "program": "dft", "energy_above_hull_meV_per_atom": 57, "magnetic_order": "none"}, "notes_on_the_results": {"notes": ["The plasma frequency is 3.79 eV in the ab plane and 4.84 along c, with a root mean square of 4.17. On their own k-mesh, these sums have 0.38 states per eV and atom at the Fermi level.", "The resistivity times λ is 18.5 × 10⁻¹⁶ Ω m² in the ab plane and 8.62 along c, with a harmonic mean of 13.4."]}, "run_times": {"this_property": ["r²SCAN single point with band energies, 8 runs (21 atoms, 224 k-points): from 11 s (bands at 45 k-points) to 2.5 min (bands at 348 k-points) on 16 vCPUs, summing to 8.1 min.", "BoltzTraP2, band interpolation and Boltzmann transport, 4 runs (21 atoms, 12 bands): from 4 s (45 irreducible k-points) to 10 s (696 irreducible k-points) on 4 vCPUs, summing to 25 s.", "Together these used 2.2 vCPU-hours."]}}